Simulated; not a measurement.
{"formula": "TiNbFeCo", "space_group": "F-43m", "property": "orbital make-up of the electronic states", "method": {"name": "r²SCAN, with Löwdin's projections of the states", "program": "our DFT code", "known_error": "In our tests on 61 crystals, our DFT code and VASP agreed within 0.05 eV on a centre and 1 point on a share nine times in ten, but another choice of orbitals often changes a share by 10 to 60% of itself, and typically moves a centre by 0.1 eV, or by 0.3 for an early metal's d and 0.7 for a metal's p."}, "notes": ["Our DFT code projects the states on free atoms' orbitals, made orthogonal by Löwdin's method, and our own script averages over energy, so counts and shares are approximate.", "A shell's centre is the mean energy of the middle 80% of its filled states, over all its element's atoms, and its marks are the means around their 10% and 90% points. Its count includes its share of the bonds, so a formally empty shell has one too.", "Energies are from the Fermi level, and states are counted down to −12 eV, or −17 for Ti 3d and Nb 4d. A shell may have gaps between its marks, so its centre is a mean and needn't be a level. Weight in a distant band can pull a mark far out, and the centre too.", "Densities of states are of both spins, and are converged to about 5%, except beside narrow peaks and in dips. Those at the Fermi level are averaged over about 0.1 eV, so beside a steep edge they take in its tail.", "The rest of the states lies in shells that aren't named, such as most elements' outer s, or in no orbital, as between the atoms. Most metals' empty p shells aren't projected on, so their neighbours' counts and shares take in part of that weight.", "The remaining notes are on the crystal's structure and ground state.", "r²SCAN puts the magnetic metals Cr, Fe and Co too low in energy beside many of their compounds, so one that has been made can seem unstable, most of all where that element is among its competing phases.", "r²SCAN can give a metal moments that are too large, or that the real one lacks, and can choose the wrong order."], "structure": {"cell": {"a": 6.063}, "sites": [["Ti", "4a", 0, 0, 0], ["Nb", "4b", 0.5, 0.5, 0.5], ["Fe", "4c", 0.25, 0.25, 0.25], ["Co", "4d", 0.75, 0.75, 0.75]], "relaxed_in": "r²SCAN", "starting_structure": "a calculated one from the Alexandria database"}, "values": {"filled_shells": {"Ti 3d": {"electrons_per_atom": 2.9, "centre_eV": -2.25, "lower_mark_eV": -4.2, "upper_mark_eV": -0.7}, "Nb 4d": {"electrons_per_atom": 4.5, "centre_eV": -2.72, "lower_mark_eV": -4.5, "upper_mark_eV": -0.6}, "Fe 3d": {"electrons_per_atom": 6.9, "centre_eV": -2.09, "lower_mark_eV": -3.7, "upper_mark_eV": -0.9}, "Co 3d": {"electrons_per_atom": 7.7, "centre_eV": -2.72, "lower_mark_eV": -4.1, "upper_mark_eV": -1.2}}, "states_at_the_fermi_level_per_eV_per_atom": 0.69, "mean_states_per_eV_per_atom_in_ranges_from_the_fermi_level": {"−1.5 to 0 eV": 0.96, "−0.3 to 0 eV": 0.53, "0 to 0.3 eV": 0.77, "0 to 1.5 eV": 1.15}, "shares_at_the_fermi_level_percent": {"Nb 4d": 32, "Ti 3d": 25, "Fe 3d": 17, "Co 3d": 9, "the rest": 17}, "states_at_the_fermi_level_per_eV_per_atom_of_its_element": {"Ti 3d": 0.69, "Nb 4d": 0.87, "Fe 3d": 0.48, "Co 3d": 0.25}}, "ground_state": {"method": "r²SCAN", "program": "our DFT code", "energy_above_hull_meV_per_atom": 63, "magnetic_order": "ferromagnetic"}, "notes_on_the_results": {"notes": ["Within 1.5 eV of the Fermi level the density of states, per eV and atom and averaged over about 0.1 eV, is highest (2.15) at +1.40 eV. Within 1.5 eV of the Fermi level it is lowest (0.47) at −0.25 eV."]}, "run_times": {"this_property": ["Our DFT code, r²SCAN single point with density of states (4 atoms, 10×10×10 k-mesh, 19×19×19 k-mesh for the density of states, spin-polarised): 32 s on 4 vCPUs (AMD EPYC)."]}}